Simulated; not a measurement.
{"formula": "CoF3", "space_group": "C222", "property": "refractive index and optical absorption", "method": {"name": "r²SCAN+U by independent particles, moved to HSE06's gap, without excitons, local fields, phonons or spin–orbit coupling", "program": "dft", "known_error": "We have no test on magnets, and in our tests on 54 other crystals with direct gaps over 1.2 eV, it missed the refractive index measured below the gap by 3% on average."}, "notes": ["In a magnet one shift for all transitions is crude, and those within an ion's own shell, which colour many such crystals, are missing.", "The onsets share the error of HSE06's gap. In our tests on 44 magnetic insulators of 3d metals, HSE06 missed the measured gap, mostly an edge of absorption, by 0.7 eV on average, and was usually too wide.", "The remaining notes are on the crystal's structure and ground state.", "In our tests on five chlorides and bromides, the gap in r²SCAN with a U was up to 1.5 eV too narrow. We have tested no fluoride, whose gap may be several eV too narrow.", "r²SCAN+U can choose the wrong magnetic order, or give one to a crystal that really has none.", "With a U, an order of the d orbitals can distort a crystal far more than it really does."], "values": {"refractive_index_at_long_wavelengths": 1.63, "electronic_permittivity": 2.66, "refractive_index_at_589_nm": 1.68, "refractive_index_at_589_nm_by_polarisation": {"along a": 1.69, "along b": 1.7, "along c": 1.65}, "birefringence_at_long_wavelengths": 0.048, "birefringence_at_589_nm": 0.055, "abbe_number": 19, "onset_of_direct_absorption_at_1_per_μm_eV": 4.04, "onset_above_band_gap_eV": 0.15, "onset_of_direct_absorption_at_10_per_μm_eV": 4.61, "direct_absorption_at_589_nm_per_μm": 0, "efficiency_of_an_ideal_solar_cell_0.5_μm_thick_by_direct_absorption_percent": 0.0}, "measured": ["Measured on CoF3 (R-3c): refractive index 1.703 (at 589 nm, in the basal plane).", "Measured on CoF3 (R-3c): refractive index 1.726 (at 589 nm, along c).", "Measured on CoF3 (R-3c): refractive index 1.703 (at 589 nm, middle principal value).", "Measured on CoF3 (R-3c): refractive index 1.726 (at 589 nm, greatest principal value)."], "structure": {"cell": {"a": 7.595, "b": 15.191, "c": 3.82}, "sites": [["Co", "4g", 0, 0.1246, 0], ["Co", "4g", 0, 0.375, 0], ["F", "2a", 0, 0, 0], ["F", "2b", 0, 0.5, 0], ["F", "4g", 0, 0.2451, 0], ["F", "4h", 0, 0.1204, 0.5], ["F", "4h", 0, 0.3718, 0.5], ["F", "8l", 0.2447, 0.3743, 0.9927]], "relaxed_in": "r²SCAN+U (U = 2.3 eV on Co)", "starting_structure": "a calculated one from the Materials Project"}, "ground_state": {"method": "r²SCAN+U", "program": "dft", "energy_above_hull_meV_per_atom": 23, "magnetic_order": "antiferromagnetic"}, "notes_on_the_results": {"notes": ["Every transition is moved up by 1.57 eV, which makes the least direct gap 3.89 eV, as in HSE06. That is also its band gap.", "The transition across r²SCAN+U's least direct gap is forbidden or nearly so: its Kane energy 2|p|²/m is under 0.01 eV. The first transition at that point whose mean Kane energy is 1 eV or more lies 1.74 eV higher.", "Some polarisation reaches 1 per μm at 3.96 eV, and at 4.18 eV all of them do, a spread of 0.22 eV. By axis, it is first reached at 4.18 eV along a, 3.96 eV along b and 4.12 eV along c. In between, the strongest absorption falls back to 1.6 per μm, at 4.18 eV.", "Up to 11 eV, the mean ε₂, smoothed by 0.1 eV, has peaks of 4.5 at 5.6 eV, 2.6 at 6.9 eV, 0.87 at 8.4 eV and 0.65 at 10.1 eV.", "The remaining notes are on the crystal's structure and ground state.", "The crystal's structure is within 0.1 Å of space group Cmmm.", "The crystal's relaxation began in space group Cmmm with 16 atoms in the primitive cell, and didn't keep that symmetry.", "The crystal lies 23 meV per atom above another structure of this formula, in space group C2/c."]}, "run_times": {"this_property": ["HSE06 single point with band energies (32 atoms, 16 k-points, bands at 3 k-points, spin-polarised): 2.8 min on 16 vCPUs (Intel Xeon).", "r²SCAN+U single point with independent-particle optics (32 atoms, 96 k-points, 48-point k-mesh for the optics, 287 bands, k·p interpolation between the k-points, spin-polarised): 2.2 min on 16 vCPUs (AMD EPYC).", "r²SCAN+U single point with independent-particle optics (32 atoms, 96 k-points, 1 k-point for the optics, 86 empty bands, spin-polarised): 2.2 min on 16 vCPUs (Intel Xeon).", "Together these used 1.9 vCPU-hours."]}}